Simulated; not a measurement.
{"subject": "A step of wet etching: the Si–O bond of Si(CH₃)₃–OSi(OH)₃, attacked in water by F⁻, with 3 further water molecules", "context": "The cluster is a free molecule that stands for one site of a silylated oxide or low-k film, with no lattice to hold it. The etchant is met in ammonium fluoride and buffered HF. Clusters and etchants are crossed systematically, so this needn't be a workable etch, and one step's rate isn't a film's etch rate.", "cluster_smiles": "C[Si:1](C)(C)[O:2][Si](O)(O)O", "etchant_smiles": "[F-:3]", "numbered_atoms": "1 is the centre, 2 leaves it, and 3 or an atom like it attacks. Protons on N, O, S and halogens are free to move, so the names are of the starting forms.", "total_charge": -1, "method": {"search": "A learned potential (OrbMol-v2), with a correction for the solvent that we fitted to DFT, searched at random for the complexes, intermediates and saddles, with protons passing directly or by way of the other molecules. It kept only paths on which the named etchant breaks the named bond, though a water may bind the centre too, and which leave the cluster's other bonds whole. So an attack by another of the molecules, on another bond or on a capping group may be faster. Most of that search ran on a quicker network that we taught to copy the potential, which then refined the lowest. All structures are closed shells, so no path by way of radicals, or of the solid's own electrons and holes, was searched.", "structures_and_vibrations": "B3LYP-D4 in PySCF, in a C-PCM continuum of water with SMD's radii (but at least 2 Å for metals), then converged the lowest candidates, followed each saddle downhill to both its ends by relaxations in short steps, and gave the vibrations, by differences of its forces. Its basis is def2-SVP on H to F, and def2-TZVP on heavier atoms without the main groups' f functions, with diffuse functions on N, chalcogens and halogens. Every structure, vibration and energy here is from DFT or beyond. ", "energies": "Final energies are single points by PySCF, in the def2-TZVPD basis with density fitting, in SMD's continuum of water at 25 °C, with SMD18's radii for Br and I and at least 2 Å for each metal. Elements past Kr have def2's scalar-relativistic core potentials, and there is no other relativity, no spin–orbit coupling and no counterpoise correction. The second continuum is C-PCM, with 1.2 times the van der Waals radii (1.32 Å for H, and at least 2.4 Å for metals) and no surface tensions. The values in a vacuum are on the same structures. There most ions with two or more negative charges don't bind their last electrons, which only the basis holds in. CCSD(T) is a composite estimate of its basis limit in a vacuum, with ωB97M-V's solvation energy added: Hartree–Fock in quadruple zeta, MP2's correlation extrapolated from triple and quadruple zeta (both by PySCF), and Psi4's DLPNO-CCSD(T) less its local MP2 in triple zeta, with its normal cut-offs, but for a tight one on pairs and looser ones on triples. The bases are jun-cc-pV(n+d)Z for H, B to F and Al to Cl, cc-pwCVnZ for the d block, and aug-cc-pwCVnZ less its highest diffuse shell for the heavier p block, with core potentials from Cu on. The d block's outer cores and the heavier p block's d shells are correlated, and other cores are frozen. On 14 small reactions of ours, the local approximation was 0.014 eV (0.6% of their mean size) from canonical CCSD(T) on average, and at most 0.04 eV (3%), and bound every complex a little too weakly.", "charges_and_bond_orders": "Charges, Wiberg's bond orders (both in intrinsic atomic orbitals) and frontier levels are ωB97M-V's in SMD. Atoms are numbered by their lines in that point's own structure, and angles are in degrees.", "free_energies": "A free energy adds to each method's energy the zero-point and thermal terms of a rigid rotor and harmonic oscillator, with Grimme's free-rotor entropy for soft modes, at 1 mol/L. Each state is the lowest arrangement that was found for it, with no symmetry number or entropy of conformers, so values are for one bond. Changes of conformer and of hydrogen bonds, the moves of protons away from an intermediate's centre or within the reactants' and products' complexes, and a metal's uptake of water are all taken to be fast.", "barriers_and_rates": "The barrier is the largest rise in free energy along the path, from the separate reactants, their complex, or any intermediate that is reached before that rise's top. B3LYP-D4, with estimated thermal terms, judges which minima off the path are so reached. But where such a minimum seemed deep enough to raise the barrier, and its way in lay within about 30 kJ/mol of that top, ωB97M-V at 25 °C settles it for all methods. Every method's barrier is along the path that is lowest by ωB97M-V, which needn't be its own lowest. Rates are Eyring's, with no tunnelling or recrossing. The continuum is that of pure water at 25 °C at every temperature, which is a rough stand-in for a hot or concentrated bath, and its own entropy is counted in the energy. Bringing molecules together costs a gas's entropy here, so a barrier from the separate reactants probably grows too fast with temperature, by roughly 15 kJ/mol in 100 K, and these rates give no reliable activation energy."}, "known_errors": "These calculations missed their check against measurements, in every method. On 31 measured rates of molecules in water, ωB97M-V's barriers are 13 kJ/mol (17%) off on average, which is over a hundredfold in rate. It orders 49 of 53 clearly different pairs of molecules' rates rightly, but its differences are about as far off as the measured ones are large. Against 19 etch rates of Si, Ge and their compounds, each taken as one site's barrier, it's 27 kJ/mol (30%) off, and orders only 16 of 21 clear pairs rightly, so it doesn't predict selectivities. Its 22 activation energies are 30 kJ/mol (51%) too low on average. No molecule tested an oxidation, fluoride's attack on Si, or any bond of Si or Ge but Si–O, and nothing tested HfO₂, ZrO₂, a low-k film or any III–V compound but AlN. For Si–O bonds, ωB97M-V's barriers are 13 kJ/mol (19%) too high on average for four methylsiloxanes with H₃O⁺ and OH⁻, but 30 (30%) too low against six etch rates of silica. In our own tests, three new searches in place of the one, with an earlier and less thorough way of following them up, moved 102 barriers by 4 kJ/mol (6%) on average, 13 of them by over 10, and by at most 26. Converging and vibrating the structures again in a triple-zeta basis on every atom moved 21 smaller cases' barriers by 1.2 kJ/mol (1.4%) on average, and by at most 4. The forces leave out the grid's response. Adding it, on a finer grid, moved 34 structures' free energies by 0.3 kJ/mol on average (0.4% of a typical barrier), and by at most 3.", "separate_reactants": {"about": "The zero of every level is the cluster alone at 1 mol/L, and the etchant together with its waters at 1 mol/L, each in the continuum.", "cluster": {"centre": "Si2", "centre's_charge": 1.6, "centre's_neighbours": [{"atoms": "Si2–O5", "group": "O(Si), which leaves", "length_ang": 1.676, "bond_order": 0.69, "charge": -1.01, "hydrogen_bonds_accepted": 0}, {"atoms": "Si2–C1", "group": "CH₃", "length_ang": 1.861, "bond_order": 0.84, "charge": -0.91, "angle_from_the_leaving_atom": 106}, {"atoms": "Si2–C3", "group": "CH₃", "length_ang": 1.864, "bond_order": 0.83, "charge": -0.92, "angle_from_the_leaving_atom": 108}, {"atoms": "Si2–C4", "group": "CH₃", "length_ang": 1.864, "bond_order": 0.83, "charge": -0.92, "angle_from_the_leaving_atom": 108}], "highest_filled_eV": -10.325, "lowest_empty_eV": 0.655, "imaginary_modes_counted_as_real_per_cm": ["32i"]}, "etchant_with_its_waters": {"molecules": "F⁻ + 3 H₂O", "highest_filled_eV": -11.043, "imaginary_modes_counted_as_real_per_cm": ["44i"]}}, "mechanism": "associative: the centre takes a new group, and the bond breaks afterwards", "lowest_path_found": [{"point": "the reactants' complex", "molecules": "Si₂C₃H₁₂O₄ + F⁻ + 3 H₂O", "free_energy_at_25_C_kJ_per_mol": {"ωB97M-V": 17.8, "PBE0-D3(BJ)": 13.5, "r²SCAN-D4": 7.2, "LC-ωPBE-D3(BJ)": 22.4, "CCSD(T)": 23.5}, "energy_without_thermal_terms_by_ωB97M-V_kJ_per_mol": -67.3, "centre": "Si2", "centre's_charge": 1.58, "centre's_neighbours": [{"atoms": "Si2–O5", "group": "O(Si), which leaves", "length_ang": 1.683, "bond_order": 0.69, "charge": -1.0, "hydrogen_bonds_accepted": 1}, {"atoms": "Si2–C1", "group": "CH₃", "length_ang": 1.861, "bond_order": 0.84, "charge": -0.91, "angle_from_the_leaving_atom": 107}, {"atoms": "Si2–C3", "group": "CH₃", "length_ang": 1.864, "bond_order": 0.83, "charge": -0.91, "angle_from_the_leaving_atom": 108}, {"atoms": "Si2–C4", "group": "CH₃", "length_ang": 1.864, "bond_order": 0.83, "charge": -0.91, "angle_from_the_leaving_atom": 108}]}, {"point": "saddle 1", "what": "Between the two ends of its descents, Si2–F10 forms.", "unstable_mode_per_cm": "106i", "that_mode_mostly_changes": ["Si2–F10"], "free_energy_at_25_C_kJ_per_mol": {"ωB97M-V": 87.5, "PBE0-D3(BJ)": 97.6, "r²SCAN-D4": 87.9, "LC-ωPBE-D3(BJ)": 101.1, "CCSD(T)": 97.3, "ωB97M-V in C-PCM": 86.9}, "energy_without_thermal_terms_by_ωB97M-V_kJ_per_mol": 1.7, "centre": "Si2", "centre's_charge": 1.55, "centre's_neighbours": [{"atoms": "Si2–O5", "group": "O(Si), which leaves", "length_ang": 1.783, "bond_order": 0.54, "charge": -1.04, "hydrogen_bonds_accepted": 0}, {"atoms": "Si2–C1", "group": "CH₃", "length_ang": 1.888, "bond_order": 0.83, "charge": -0.87, "angle_from_the_leaving_atom": 96}, {"atoms": "Si2–C3", "group": "CH₃", "length_ang": 1.885, "bond_order": 0.83, "charge": -0.88, "angle_from_the_leaving_atom": 95}, {"atoms": "Si2–C4", "group": "CH₃", "length_ang": 1.874, "bond_order": 0.83, "charge": -0.89, "angle_from_the_leaving_atom": 98}, {"atoms": "Si2–F10", "group": "F", "length_ang": 2.186, "bond_order": 0.21, "charge": -0.73, "hydrogen_bonds_accepted": 1, "angle_from_the_leaving_atom": 172}]}, {"point": "intermediate 1", "what": "an adduct", "molecules": "Si₂C₃H₁₂O₄F⁻ + 3 H₂O", "free_energy_at_25_C_kJ_per_mol": {"ωB97M-V": 75.1, "PBE0-D3(BJ)": 84.1, "r²SCAN-D4": 75.9, "LC-ωPBE-D3(BJ)": 89.0, "CCSD(T)": 81.5, "ωB97M-V in C-PCM": 72.9}, "energy_without_thermal_terms_by_ωB97M-V_kJ_per_mol": -4.1, "centre": "Si2", "centre's_charge": 1.58, "centre's_neighbours": [{"atoms": "Si2–O5", "group": "O(Si), which leaves", "length_ang": 1.958, "bond_order": 0.38, "charge": -1.03, "hydrogen_bonds_accepted": 1}, {"atoms": "Si2–C1", "group": "CH₃", "length_ang": 1.891, "bond_order": 0.81, "charge": -0.89, "angle_from_the_leaving_atom": 90}, {"atoms": "Si2–C3", "group": "CH₃", "length_ang": 1.89, "bond_order": 0.81, "charge": -0.88, "angle_from_the_leaving_atom": 90}, {"atoms": "Si2–C4", "group": "CH₃", "length_ang": 1.893, "bond_order": 0.81, "charge": -0.88, "angle_from_the_leaving_atom": 88}, {"atoms": "Si2–F10", "group": "F", "length_ang": 1.817, "bond_order": 0.41, "charge": -0.71, "hydrogen_bonds_accepted": 0, "angle_from_the_leaving_atom": 178}]}, {"point": "saddle 2", "what": "Between the two ends of its descents, Si2–O5 breaks.", "unstable_mode_per_cm": "72i", "that_mode_mostly_changes": ["Si2–O5"], "free_energy_at_25_C_kJ_per_mol": {"ωB97M-V": 80.6, "PBE0-D3(BJ)": 88.4, "r²SCAN-D4": 79.3, "LC-ωPBE-D3(BJ)": 93.4, "CCSD(T)": 87.7, "ωB97M-V in C-PCM": 79.3}, "energy_without_thermal_terms_by_ωB97M-V_kJ_per_mol": -0.3, "centre": "Si2", "centre's_charge": 1.59, "centre's_neighbours": [{"atoms": "Si2–O5", "group": "O(Si), which leaves", "length_ang": 2.258, "bond_order": 0.23, "charge": -1.03, "hydrogen_bonds_accepted": 2}, {"atoms": "Si2–C1", "group": "CH₃", "length_ang": 1.877, "bond_order": 0.83, "charge": -0.89, "angle_from_the_leaving_atom": 86}, {"atoms": "Si2–C3", "group": "CH₃", "length_ang": 1.881, "bond_order": 0.83, "charge": -0.88, "angle_from_the_leaving_atom": 83}, {"atoms": "Si2–C4", "group": "CH₃", "length_ang": 1.88, "bond_order": 0.83, "charge": -0.89, "angle_from_the_leaving_atom": 87}, {"atoms": "Si2–F10", "group": "F", "length_ang": 1.741, "bond_order": 0.48, "charge": -0.67, "hydrogen_bonds_accepted": 0, "angle_from_the_leaving_atom": 178}]}, {"point": "the products' complex", "molecules": "SiC₃H₉F + SiH₃O₄⁻ + 3 H₂O", "free_energy_at_25_C_kJ_per_mol": {"ωB97M-V": 54.2, "PBE0-D3(BJ)": 53.1, "r²SCAN-D4": 45.6, "LC-ωPBE-D3(BJ)": 63.4, "CCSD(T)": 56.5, "ωB97M-V in C-PCM": 62.3}, "energy_without_thermal_terms_by_ωB97M-V_kJ_per_mol": -18.4, "centre": "Si2", "centre's_charge": 1.64, "centre's_neighbours": [{"atoms": "Si2–O5", "group": "O(Si), which leaves", "length_ang": 4.374, "bond_order": 0, "charge": -1.09, "hydrogen_bonds_accepted": 2}, {"atoms": "Si2–C1", "group": "CH₃", "length_ang": 1.854, "bond_order": 0.85, "charge": -0.91}, {"atoms": "Si2–C3", "group": "CH₃", "length_ang": 1.855, "bond_order": 0.85, "charge": -0.92}, {"atoms": "Si2–C4", "group": "CH₃", "length_ang": 1.855, "bond_order": 0.85, "charge": -0.92}, {"atoms": "Si2–F10", "group": "F", "length_ang": 1.669, "bond_order": 0.57, "charge": -0.57, "hydrogen_bonds_accepted": 1}]}], "barrier": {"at_25_C_kJ_per_mol": {"ωB97M-V": 87.5, "PBE0-D3(BJ)": 97.6, "r²SCAN-D4": 87.9, "LC-ωPBE-D3(BJ)": 101.1, "CCSD(T)": 97.3, "ωB97M-V in C-PCM": 86.9}, "range_over_the_methods_kJ_per_mol": 14.2, "by_ωB97M-V_it_runs": "from the separate reactants to saddle 1", "its_parts_by_ωB97M-V_kJ_per_mol": {"energy_in_a_vacuum": -73.5, "the_continuum": 75.2, "zero_point_energy": 19.2, "thermal_enthalpy": -7.2, "minus_T_times_entropy": 73.9}, "the_same_rise_by_the_structures'_B3LYP-D4_kJ_per_mol": 103.0}, "rates": [{"celsius": 25, "barrier_by_ωB97M-V_kJ_per_mol": 87.5, "log10_of_the_rate_per_second_with_1_mol_per_L_of_etchant": {"ωB97M-V": -2.5, "PBE0-D3(BJ)": -4.3, "r²SCAN-D4": -2.6, "LC-ωPBE-D3(BJ)": -4.9, "CCSD(T)": -4.2, "ωB97M-V in C-PCM": -2.4}, "log10_of_the_dilute_rate_constant_from_the_separate_reactants_by_ωB97M-V_L_per_mol_s": -2.5}, {"celsius": 80, "barrier_by_ωB97M-V_kJ_per_mol": 100.3, "log10_of_the_rate_per_second_with_1_mol_per_L_of_etchant": {"ωB97M-V": -2.0, "PBE0-D3(BJ)": -3.5, "r²SCAN-D4": -2.0, "LC-ωPBE-D3(BJ)": -4.0, "CCSD(T)": -3.4, "ωB97M-V in C-PCM": -1.9}}], "net_reaction": {"about": "That bond's reaction with the neutral reagent, between separate molecules in the continuum with no explicit water, each at 1 mol/L but for water, which is pure. Against eight measured equilibria, ωB97M-V's net reactions are 28 kJ/mol (109%) too favourable for the four in which HF replaces a borate's OH, and 6 (47%) off on average for the rest. Against the NBS tables (Wagman et al., J. Phys. Chem. Ref. Data 11, Suppl. 2, 1982), ωB97M-V in SMD hydrates a lone HF 14 kJ/mol (43%) too weakly, and a water 4 kJ/mol (16%) too strongly, which by itself makes the side with HF too high.", "smiles": "C[Si](C)(C)O[Si](O)(O)O + F >> C[Si](C)(C)F + O[Si](O)(O)O", "free_energy_at_25_C_kJ_per_mol": {"ωB97M-V": -38.7, "PBE0-D3(BJ)": -36.5, "r²SCAN-D4": -41.7, "LC-ωPBE-D3(BJ)": -35.2, "CCSD(T)": -36.7, "ωB97M-V in C-PCM": -35.7}, "energy_without_thermal_terms_by_ωB97M-V_kJ_per_mol": -29.1}, "starts_in_the_search": 10746, "series": ["Si–OSi(OH)₃, with OH or CH₃ on the centre, in which what changes is the number of CH₃ groups on the centre", "Si(CH₃)₃–OSi(OH)₃ with each etchant"], "structures_ang": {"the separate cluster": ["C 0.528 1.488 2.069", "Si 0.647 0.422 0.548", "C 1.447 1.340 -0.864", "C 1.530 -1.180 0.903", "O -0.928 0.057 0.106", "Si -1.859 -0.747 -0.932", "O -2.754 -1.910 -0.203", "O -0.844 -1.360 -2.069", "O -3.027 0.198 -1.583", "H 0.018 0.955 2.888", "H -0.031 2.415 1.860", "H 1.535 1.771 2.421", "H 0.890 2.262 -1.099", "H 1.481 0.718 -1.773", "H 2.481 1.623 -0.605", "H 1.024 -1.739 1.708", "H 1.561 -1.822 0.007", "H 2.569 -0.990 1.221", "H -2.290 -2.606 0.285", "H -1.220 -1.874 -2.798", "H -2.757 0.979 -2.088"], "the reactants' complex": ["C -0.798 2.283 -1.124", "Si 0.660 1.574 -0.209", "C 1.433 2.838 0.922", "C 1.916 0.862 -1.389", "O 0.064 0.323 0.746", "Si 0.656 -0.911 1.649", "O 1.892 -0.387 2.593", "O 1.337 -2.060 0.711", "O -0.545 -1.494 2.578", "F -2.330 -2.725 1.270", "O -0.581 -3.460 -0.554", "O -1.367 -1.462 -2.380", "O -2.594 -0.502 -0.107", "H -1.241 1.541 -1.807", "H -1.581 2.624 -0.427", "H -0.478 3.150 -1.726", "H 2.276 2.404 1.483", "H 1.814 3.695 0.341", "H 0.696 3.218 1.648", "H 2.314 1.650 -2.049", "H 2.763 0.412 -0.846", "H 1.462 0.083 -2.022", "H 1.781 0.444 3.076", "H 0.698 -2.633 0.201", "H -1.288 -2.002 2.112", "H -0.806 -2.852 -1.294", "H -1.292 -3.282 0.120", "H -1.851 -1.048 -1.621", "H -0.606 -0.881 -2.532", "H -1.798 -0.050 0.231", "H -2.607 -1.353 0.406"], "saddle 1": ["C 0.562 1.107 -1.695", "Si 1.396 0.032 -0.386", "C 0.714 -1.521 0.437", "C 3.263 0.188 -0.338", "O 1.034 1.112 0.987", "Si -0.299 1.579 1.738", "O -1.553 1.837 0.674", "O 0.096 2.965 2.537", "O -0.915 0.539 2.838", "F 1.549 -1.326 -2.093", "O -0.945 -1.885 -2.419", "O -2.628 -0.524 -0.625", "O -2.569 -1.425 1.960", "H 0.579 2.164 -1.383", "H -0.489 0.822 -1.848", "H 1.073 1.020 -2.664", "H 0.898 -1.469 1.522", "H -0.373 -1.604 0.295", "H 1.175 -2.437 0.043", "H 3.645 -0.152 0.640", "H 3.761 -0.396 -1.125", "H 3.556 1.245 -0.452", "H -1.379 2.437 -0.067", "H -0.577 3.353 3.116", "H -1.498 -0.203 2.527", "H 0.035 -1.672 -2.323", "H -1.170 -1.633 -3.326", "H -2.209 0.311 -0.332", "H -1.988 -0.949 -1.245", "H -2.135 -2.289 2.018", "H -2.608 -1.223 0.990"], "intermediate 1": ["C -1.479 2.258 1.154", "Si -1.189 1.386 -0.498", "C -2.624 0.442 -1.288", "C 0.515 1.401 -1.321", "O -0.636 -0.226 0.466", "Si -0.576 -1.796 0.155", "O 0.339 -2.590 1.283", "O -2.048 -2.544 0.215", "O -0.007 -2.170 -1.348", "F -1.648 2.916 -1.366", "O 1.309 0.552 2.150", "O 2.676 -1.541 -1.485", "O 2.879 -1.432 1.257", "H -2.390 2.876 1.104", "H -1.570 1.570 2.007", "H -0.642 2.947 1.364", "H -3.241 1.081 -1.937", "H -3.278 0.017 -0.507", "H -2.259 -0.403 -1.894", "H 1.313 1.342 -0.564", "H 0.624 0.511 -1.962", "H 0.689 2.294 -1.940", "H 1.282 -2.322 1.342", "H -2.790 -2.015 0.540", "H 0.949 -1.961 -1.488", "H 1.540 1.461 1.909", "H 0.560 0.302 1.536", "H 2.861 -1.460 -0.519", "H 2.729 -0.633 -1.822", "H 2.466 -0.616 1.647", "H 3.646 -1.648 1.809"], "saddle 2": ["C -0.554 2.484 0.210", "Si -0.220 1.435 -1.309", "C 1.534 0.853 -1.660", "C -1.709 0.638 -2.136", "O -0.235 -0.323 0.108", "Si 0.048 -1.869 -0.196", "O 1.592 -2.389 0.014", "O -0.924 -2.790 0.795", "O -0.206 -2.323 -1.770", "F -0.154 2.770 -2.425", "O 2.695 -1.685 2.414", "O 0.990 0.414 2.357", "O -2.510 -0.440 1.517", "H 0.395 2.773 0.691", "H -1.071 3.412 -0.084", "H -1.167 1.969 0.961", "H 1.528 -0.111 -2.193", "H 2.094 0.704 -0.725", "H 2.078 1.580 -2.283", "H -1.393 0.082 -3.035", "H -2.259 -0.051 -1.480", "H -2.404 1.424 -2.473", "H 2.013 -2.203 0.889", "H -1.633 -2.273 1.222", "H -1.026 -2.014 -2.181", "H 2.119 -0.880 2.507", "H 2.441 -2.266 3.147", "H 0.527 0.197 1.494", "H 1.402 1.278 2.214", "H -1.678 -0.257 0.996", "H -2.313 -0.136 2.415"], "the products' complex": ["C -1.052 -0.256 1.466", "Si 0.721 -0.062 1.972", "C 1.771 -1.526 1.530", "C 0.921 0.466 3.739", "O 0.207 0.347 -2.353", "Si -0.746 1.592 -2.117", "O -2.320 1.200 -1.813", "O -0.203 2.585 -0.895", "O -0.901 2.629 -3.413", "F 1.309 1.204 1.057", "O -0.379 -2.117 -1.834", "O -2.984 -1.451 -1.566", "O 2.712 0.488 -1.515", "H -1.528 -1.047 2.070", "H -1.133 -0.543 0.407", "H -1.615 0.678 1.621", "H 1.711 -1.749 0.453", "H 2.827 -1.350 1.790", "H 1.425 -2.414 2.084", "H 1.980 0.653 3.980", "H 0.555 -0.329 4.410", "H 0.346 1.382 3.949", "H -2.561 0.245 -1.736", "H 0.302 2.147 -0.189", "H -0.097 3.100 -3.676", "H 0.007 -2.324 -0.970", "H -0.125 -1.148 -2.017", "H -2.062 -1.812 -1.659", "H -3.466 -1.781 -2.339", "H 1.764 0.443 -1.848", "H 2.612 0.749 -0.587"]}, "run_times": ["search by a learned potential (OrbMol-v2) plus a model of solvation (31 atoms): 641 s on 32 vCPUs (Intel Xeon).", "convergence of saddles, with the descents to their ends, by B3LYP-D4 in C-PCM water, in PySCF, 2 runs (31 atoms): 735 to 1,095 s each on 8 vCPUs (AMD EPYC).", "relaxation of the lowest candidates by B3LYP-D4 in C-PCM water, in PySCF, 4 runs (21 to 31 atoms): 327 to 672 s each on 8 vCPUs (AMD EPYC).", "vibrations by B3LYP-D4 in C-PCM water, in PySCF, 5 runs (31 atoms): 662 to 933 s each on 32 vCPUs (AMD EPYC).", "search by a learned potential (OrbMol-v2) plus a model of solvation, 3 runs (10 to 21 atoms): 19 to 305 s each on 16 vCPUs (AMD EPYC, Intel Xeon).", "vibrations by B3LYP-D4 in C-PCM water, in PySCF (21 atoms): 338 s on 16 vCPUs (AMD EPYC).", "relaxation of the lowest candidates by B3LYP-D4 in C-PCM water, in PySCF, 4 runs (2 to 14 atoms): 12 to 149 s each on 4 vCPUs (AMD EPYC, Intel Xeon).", "vibrations by B3LYP-D4 in C-PCM water, in PySCF, 4 runs (2 to 14 atoms): 7 to 202 s each on 4 vCPUs (AMD EPYC, Intel Xeon).", "search by a learned potential (OrbMol-v2) plus a model of solvation, 2 runs (2 to 9 atoms): 11 to 208 s each on 4 vCPUs (AMD EPYC).", "def2-TZVPD single points in PySCF, in four functionals in SMD water, and in ωB97M-V also in C-PCM and a vacuum, 5 runs (31 atoms): 633 to 969 s each on 8 vCPUs (AMD EPYC).", "def2-TZVPD single points in PySCF, in four functionals in SMD water, and in ωB97M-V also in C-PCM and a vacuum, 5 runs (2 to 21 atoms): 11 to 441 s each on 4 vCPUs (AMD EPYC, Intel Xeon)."]}